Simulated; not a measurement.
{"formula": "PON", "space_group": "P1", "property": "elastic stiffness", "method": {"name": "r²SCAN, from the stresses under strains of about 1% with the atoms relaxed, at 0 K", "program": "dft", "known_error": "In our tests of r²SCAN on semiconductors and insulators without moments, the bulk modulus was typically 6% from the measured one (167 crystals), and the shear modulus 4%, mostly too high (57)."}, "notes": ["The constants are the independent ones, in Voigt's notation, with x along a and y in the plane of a and b.", "The first three moduli are a polycrystal's, as Hill's means of Reuss's and Voigt's bounds, and they give the sound speeds and the Debye temperature. The hydrostatic bulk modulus is a single crystal's, in the limit of zero pressure. The minimum conductivity is Cahill's estimate of what vibrations alone would carry in the same solid fully disordered, at high temperature, and isn't the crystal's.", "An elastically stable crystal can still have unstable vibrations.", "The remaining notes are on the crystal's structure and ground state.", "The gap in r²SCAN is typically 20 to 30% too narrow, by our tests."], "structure": {"cell": {"a": 4.495, "b": 7.016, "c": 9.491, "alpha": 90.87, "beta": 90.08, "gamma": 90.71}, "sites": [["P", "1a", 0, 0, 0], ["P", "1a", 0.0004, 0.2319, 0.2518], ["P", "1a", 0.0097, 0.2292, 0.7524], ["P", "1a", 0.0294, 0.9936, 0.4983], ["P", "1a", 0.4968, 0.737, 0.5064], ["P", "1a", 0.5001, 0.7232, 0.9985], ["P", "1a", 0.5014, 0.5092, 0.2514], ["P", "1a", 0.5085, 0.5038, 0.7441], ["O", "1a", 0.2502, 0.3684, 0.1871], ["O", "1a", 0.2499, 0.863, 0.0583], ["O", "1a", 0.2562, 0.3567, 0.6831], ["O", "1a", 0.7488, 0.8628, 0.9348], ["O", "1a", 0.751, 0.3584, 0.8071], ["O", "1a", 0.7498, 0.3699, 0.3104], ["O", "1a", 0.7579, 0.8719, 0.4406], ["O", "1a", 0.8681, 0.1217, 0.6227], ["N", "1a", 0.1397, 0.11, 0.872], ["N", "1a", 0.1406, 0.1293, 0.38], ["N", "1a", 0.2649, 0.8761, 0.5781], ["N", "1a", 0.3602, 0.6068, 0.8724], ["N", "1a", 0.3623, 0.6219, 0.3759], ["N", "1a", 0.6435, 0.6173, 0.1238], ["N", "1a", 0.6573, 0.607, 0.6198], ["N", "1a", 0.8628, 0.1131, 0.1256]], "relaxed_in": "r²SCAN", "starting_structure": "a calculated one from the Alexandria database"}, "values": {"bulk_modulus_GPa": 57.2, "shear_modulus_GPa": 58.5, "young_modulus_GPa": 131, "poisson_ratio": 0.12, "elastically_stable": true, "elastic_constants_GPa": {"C11": 135, "C12": 50.0, "C13": -33.4, "C22": 157, "C23": 41.1, "C33": 146, "C44": 61.6, "C55": 52.2, "C66": 69.5, "C14": -1.5, "C15": 0.0, "C16": 2.3, "C24": -1.7, "C25": 0.1, "C26": 1.0, "C34": 1.9, "C35": -0.6, "C36": -2.3, "C45": -0.2, "C46": -0.2, "C56": -0.6}, "density_g_per_cm3": 2.71, "hydrostatic_bulk_modulus_GPa": 52.9, "bulk_modulus_bounds_GPa": [52.9, 61.5], "shear_modulus_bounds_GPa": [55.1, 62.0], "universal_anisotropy_index": 0.79, "bulk_over_shear_modulus": 0.98, "young_moduli_along_x_y_z_GPa": [103, 117, 117], "linear_compressibilities_along_x_y_z_per_TPa": [9.07, 1.24, 8.58], "longitudinal_sound_speed_km_per_s": 7.07, "transverse_sound_speed_km_per_s": 4.65, "mean_sound_speed_km_per_s": 5.09, "debye_temperature_K": 654, "minimum_lattice_thermal_conductivity_W_per_m_K": 1.7}, "measured": ["Measured on PON (cristobalite-type, I-42d): bulk modulus 83 GPa (298 K, nonhydrostatic compression, Birch-Murnaghan fit spanning a subtle transition at 12-20 GPa, synchrotron X-ray diffraction).", "Measured on PNO (alloy, I-42d): bulk modulus 71 GPa (X-ray diffraction in a diamond anvil cell to 48 GPa)."], "ground_state": {"method": "r²SCAN", "program": "dft", "energy_above_hull_meV_per_atom": 17, "magnetic_order": "none"}, "notes_on_the_results": {"notes": ["The remaining notes are on the crystal's structure and ground state.", "The crystal lies 17 meV per atom above another structure of this formula, one from the Materials Project in space group I2_12_12_1."]}, "run_times": {"this_property": ["r²SCAN relaxation in a fixed cell for the elastic constants, 13 runs (24 atoms, 60 k-points): from 11 s (2 steps) to 33 s (6 steps) on 16 vCPUs, summing to 6.0 min."]}}